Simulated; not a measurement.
{"formula": "Bi25MnO40", "space_group": "C2", "property": "Bader charges", "method": {"name": "r²SCAN+U (U = 1.7 eV on Mn), with Bader's analysis of the density", "program": "our DFT code", "known_error": "In our tests on over 100 crystals, our DFT code's and VASP's mean charges of an element differed by 0.01 e in the median, and by about 0.3 e at most, in perchlorates, where our DFT code's match a calculation with all the electrons."}, "notes": ["Sites are numbered by element in the order of the structure's list, and are given only where an element's atoms differ by 0.05 e or more.", "A Bader charge is not an oxidation state: in a salt it's usually smaller, and in an alloy it also counts how the atoms share the space.", "Our own script averages the atoms' charges, and gives any maximum of the density on a bond between two like atoms of a non-metal or metalloid to those atoms.", "The values leave out spin–orbit coupling.", "The remaining notes are on the crystal's structure and ground state.", "In our tests on oxides, the gap in r²SCAN with a U missed measured ones by 0.5 eV on average, and was about as often too wide as too narrow.", "r²SCAN+U can choose the wrong magnetic order, or give one to a crystal that really has none."], "caution": "The crystal's structure or ground state is in some doubt; see the notes after the results.", "structure": {"cell": {"a": 14.584, "b": 10.273, "c": 14.553, "beta": 90.07}, "sites": [["Bi", "2a", 0, 0, 0], ["Bi", "4c", 0.0704, -0.006, 0.7525], ["Bi", "4c", 0.0763, 0.494, 0.247], ["Bi", "4c", 0.0764, 0.7955, 0.4008], ["Bi", "4c", 0.0861, 0.31, 0.9045], ["Bi", "4c", 0.0907, 0.6719, 0.9174], ["Bi", "4c", 0.1026, 0.1543, 0.4243], ["Bi", "4c", 0.1474, 0.6509, 0.6718], ["Bi", "4c", 0.1533, 0.1615, 0.1677], ["Bi", "4c", 0.1623, 0.8077, 0.1524], ["Bi", "4c", 0.1739, 0.2971, 0.6536], ["Bi", "4c", 0.245, 0.9781, 0.9338], ["Bi", "4c", 0.2498, 0.9468, 0.5723], ["Mn", "2b", 0, 0.473, 0.5], ["O", "4c", -0.0011, 0.1586, 0.1825], ["O", "4c", 0.0009, 0.3779, 0.405], ["O", "4c", -0.0002, 0.6758, 0.3024], ["O", "4c", -0.002, 0.8617, 0.1136], ["O", "4c", 0.0545, 0.9662, 0.3145], ["O", "4c", 0.0548, 0.4661, 0.8058], ["O", "4c", 0.095, 0.569, 0.5011], ["O", "4c", 0.1236, 0.1102, 0.6351], ["O", "4c", 0.121, 0.616, 0.1327], ["O", "4c", 0.1401, 0.1055, 0.0059], ["O", "4c", 0.1298, 0.352, 0.1299], ["O", "4c", 0.131, 0.838, 0.6174], ["O", "4c", 0.1796, 0.8013, 0.9999], ["O", "4c", 0.18, 0.2273, 0.3167], ["O", "4c", 0.1763, 0.725, 0.8097], ["O", "4c", 0.1823, 0.487, 0.9442], ["O", "4c", 0.1862, 0.7322, 0.3204], ["O", "4c", 0.1919, 0.2428, 0.8215], ["O", "4c", 0.1899, -0.0155, 0.4445], ["O", "4c", 0.201, 0.275, 0.5031]], "relaxed_in": "r²SCAN+U (U = 1.7 eV on Mn)", "starting_structure": "a calculated one from the Materials Project"}, "values": {"mean_charges_e": {"Bi": 1.88, "Mn": 1.95, "O": -1.22}, "charges_of_unlike_sites_e": {"Bi1": 1.79, "Bi2": 1.87, "Bi3": 1.89, "Bi4": 1.89, "Bi5": 1.88, "Bi6": 1.89, "Bi7": 1.88, "Bi8": 1.89, "Bi9": 1.87, "Bi10": 1.89, "Bi11": 1.89, "Bi12": 1.88, "Bi13": 1.89, "O1": -1.26, "O2": -1.07, "O3": -1.24, "O4": -1.27, "O5": -1.23, "O6": -1.23, "O7": -1.08, "O8": -1.24, "O9": -1.22, "O10": -1.27, "O11": -1.23, "O12": -1.23, "O13": -1.25, "O14": -1.24, "O15": -1.22, "O16": -1.23, "O17": -1.23, "O18": -1.23, "O19": -1.23, "O20": -1.24}, "mean_basin_volumes_Å3": {"Bi": 20.2, "Mn": 7.5, "O": 14.5}}, "ground_state": {"method": "r²SCAN+U", "program": "our DFT code", "energy_above_hull_meV_per_atom": 13, "magnetic_order": "ferromagnetic", "kind_of_order_is_decided_in_this_method": false}, "notes_on_the_results": {"notes": ["The remaining notes are on the crystal's structure and ground state.", "The magnetic order is undecided, since the lowest states are too close to rank with confidence. The spins lie 8.9 Å or more apart and hardly couple, so they would be paramagnetic at all but the lowest temperatures."]}, "run_times": {"this_property": ["Our DFT code, r²SCAN+U single point with Bader charges (66 atoms, 50 k-points, spin-polarised): 9.3 min on 16 vCPUs (Intel Xeon)."]}}